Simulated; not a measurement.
{"formula": "BaDy2O4", "space_group": "Pnma", "property": "refractive index and optical absorption", "method": {"name": "r²SCAN by independent particles, moved to HSE06's gap, without excitons, local fields, phonons or spin–orbit coupling", "program": "our DFT code"}, "notes": ["The 4f electrons of Dy are held in the core, so every transition from or to them is missing, and the real crystal can absorb light below these onsets.", "The remaining notes are on the crystal's structure and ground state.", "Dy is calculated as trivalent, with its 4f electrons held in the core, so their moment and levels are left out. Its PAW file is pslibrary's, regenerated with an added f projector that was set by agreement with VASP.", "The gap in r²SCAN is usually too narrow, but the 4f levels that are left out, above all Pr's and Tb's, can really lie inside a wide gap, and make the real one narrower still."], "caution": "The crystal's structure or ground state is in some doubt; see the notes after the results.", "structure": {"cell": {"a": 10.405, "b": 3.453, "c": 12.108}, "sites": [["Ba", "4c", 0.2471, 0.25, 0.149], ["Dy", "4c", 0.0742, 0.25, 0.389], ["Dy", "4c", 0.0777, 0.25, 0.8908], ["O", "4c", 0.0704, 0.25, 0.5744], ["O", "4c", 0.2902, 0.25, 0.8408], ["O", "4c", 0.3841, 0.25, 0.5181], ["O", "4c", 0.4817, 0.25, 0.2828]], "relaxed_in": "r²SCAN", "starting_structure": "a calculated one from the Materials Project"}, "values": {"refractive_index_at_long_wavelengths": 1.95, "electronic_permittivity": 3.82, "refractive_index_at_589_nm": 1.99, "refractive_index_at_589_nm_by_polarisation": {"along a": 1.98, "along b": 2.0, "along c": 1.98}, "birefringence_at_long_wavelengths": 0.025, "birefringence_at_589_nm": 0.027, "abbe_number": 43, "onset_of_direct_absorption_at_1_per_μm_eV": 5.35, "onset_above_band_gap_eV": 0.6, "onset_of_direct_absorption_at_10_per_μm_eV": 6.47, "direct_absorption_at_589_nm_per_μm": 0, "efficiency_of_an_ideal_solar_cell_0.5_μm_thick_by_direct_absorption_percent": 0.0}, "ground_state": {"method": "r²SCAN", "program": "our DFT code", "energy_above_hull_meV_per_atom": 0, "magnetic_order_without_4f_moments": "none"}, "notes_on_the_results": {"notes": ["Every transition is moved up by 0.96 eV, which makes the least direct gap 4.75 eV, as in HSE06. That is also its band gap.", "The transition across r²SCAN's least direct gap, at Γ, is forbidden or nearly so: its Kane energy 2|p|²/m is under 0.01 eV. The first transition at that point whose mean Kane energy is 1 eV or more lies 1.59 eV higher.", "Direct absorption that is under 1 per μm, but can still matter in a thick piece, begins at the least direct gap of 4.75 eV.", "Some polarisation reaches 1 per μm at 5.30 eV, and at 5.50 eV all of them do, a spread of 0.20 eV. By axis, it is first reached at 5.50 eV along a, 5.32 eV along b and 5.30 eV along c.", "Up to 12 eV, the mean ε₂, smoothed, has a peak of 5.4 at 8.3 eV.", "The onsets share the error of HSE06's gap. In our tests on crystals other than halides to which it gave 4 to 6 eV, HSE06 missed 14 measured band gaps by 0.4 eV on average, nearly always too narrow, and 28 edges of absorption by as much, either way.", "The remaining notes are on the crystal's structure and ground state.", "Learned potentials relaxed some other structures of this formula and put them higher, and DFT didn't calculate them, so one may still be lower."], "on_the_method": {"known_error": "We have no test with 4f electrons held in the core, and in our tests on 54 other crystals with direct gaps over 1.2 eV, it missed the refractive index measured below the gap by 3% on average."}}, "run_times": {"this_property": ["Our DFT code, HSE06 single point with band energies (28 atoms, 12 k-points, bands at 4 k-points): 3.3 min on 16 vCPUs (AMD EPYC).", "Our DFT code, r²SCAN single point with independent-particle optics, 2 runs (28 atoms, 40 k-points): 46 s (1 k-point for the optics, 111 empty bands) and 20 min (150 empty bands) on 4 vCPUs (AMD EPYC).", "Together these used 2.3 vCPU-hours."]}}